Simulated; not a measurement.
{"formula": "Ba3P6O6N8", "space_group": "P-3", "property": "point defect", "of": {"defect": "Ba vacancy", "site": ["Ba", "1a", 0, 0, 0]}, "method": {"name": "HSE06 supercell at one k-point, with the atoms held where r²SCAN left them after a search in PBEsol, and corrected for its size", "program": "VASP 6.6.1, with our DFT code for the band gap and the permittivities, and pydefect 0.10.1 for the correction", "known_error": "This sort of defect wasn't checked systematically, but donors' levels deeper than 0.1 eV were 0.3 eV from measured ones on average, and anion vacancies' 0.5 eV; it binds localised holes less deeply than our study in r²SCAN, by up to 2 eV in the widest gaps."}, "notes": ["At a charge of 0 or above, the vacancy's holes can bond the anions around it in many ways. So further starting structures brought those anions together, or moved one towards the empty site. The most promising new structures, if any, were also relaxed in r²SCAN, and count where it finds them clearly lower. A still lower one isn't ruled out.", "The remaining notes are on the crystal's structure and ground state.", "The gap in r²SCAN is typically 20 to 30% too narrow, by our tests."], "caution": "Some of these results are doubtful; see the notes after them.", "structure": {"cell": {"a": 7.419, "c": 6.333}, "sites": [["Ba", "1a", 0, 0, 0], ["Ba", "2d", "1/3", "2/3", 0.1146], ["P", "6g", 0.1763, 0.4002, 0.6027], ["O", "6g", 0.0772, 0.3679, 0.8211], ["N", "2d", "1/3", "2/3", 0.5724], ["N", "6g", 0.0229, 0.3283, 0.4019]], "relaxed_in": "r²SCAN", "starting_structure": "a measured one from the Crystallography Open Database"}, "values": {"host_band_gap_eV": 6.03, "stable_charges": null, "transition_levels": [{"charges": "0/-1", "above_valence_band_eV": null, "below_conduction_band_eV": null}, {"charges": "-1/-2", "above_valence_band_eV": null, "below_conduction_band_eV": null}]}, "ground_state": {"method": "r²SCAN", "program": "our DFT code", "energy_above_hull_meV_per_atom": 0, "magnetic_order": "none"}, "notes_on_the_results": {"notes": ["Charges from +2 to −2 were calculated, in a supercell of 69 atoms whose images lie 9.8 Å apart. There, at one mean-value k-point, away from Γ, VASP relaxed 22 defect structures with PBEsol, and then, with r²SCAN, the best at each charge that the defect held. A relaxation stops, often at its first step in the second functional, once it is predicted to gain under 4 meV more in the first or 8 meV in the second, and that gain is counted. One that runs out of steps may have up to 50 meV left. The size correction (after Kumagai and Oba) uses a static permittivity of 9.9 to 11.0 by axis. Of two sites it is on the one that is lowest at a charge of −2, by 0.07 eV in PBEsol. Its other charges were started only there, and on another site its levels may differ.", "VASP then ran HSE06 on two of the defect's structures and on the perfect cell, with the atoms held. Those are the states that were stable in r²SCAN or might become so, and the hybrid hasn't tested any other charge. The valence-band top is the perfect cell's highest level, moved by r²SCAN's step from its k-point to the true top, and the gap of 6.0 eV is HSE06's by our DFT code.", "As the Fermi level rises through the gap, the defect's charge seems to go from 0 to −1, then −2. (0/−1) isn't settled: at a charge of 0, a further hole may well be held like the one before it, but this method can't show by how much. (−1/−2) isn't settled: at a charge of −1, the study in r²SCAN, with self-interaction taken out, traps its hole, and the hybrid binds it less than that study does, and by under 0.6 eV if at all, on a structure from that study. It isn't known whether the defect can turn positive.", "Counting from the valence-band top, the study from r²SCAN's energies, in the same gap, has (0/−1) not settled; (−1/−2) at 0.96 eV. That study's energy at a charge of −1 isn't plain r²SCAN's, whose self-interaction tends to spread a carrier. The trapped hole's energy is taken from its orbital, as calculated in the same structure without that carrier.", "At a charge of −2, its 6 nearest O (at first 2.74 Å away) move about 0.05 Å outwards.", "With self-interaction taken out, the study in r²SCAN traps a hole 0.96 eV from the valence-band top, at a charge of −1. Methods can differ by half an eV or more on such a carrier, even on one structure.", "These further numbers aren't settled. A state at a charge of −1 isn't counted, since a carrier is bound less than in r²SCAN with its self-interaction taken out. If it is counted, then by HSE06's own states, at −1 and −2, (−1/−2) lies 0.48 eV above the valence-band top.", "HSE06 often makes so wide a gap too narrow, by a few tenths of an eV or, in the widest, by over 2 eV, so levels may lie further from one edge or both than is given, and one just inside the true gap may be missed."]}, "run_times": {"this_property": ["Our DFT code, r²SCAN single point (23 atoms, 36 k-points): 11 s on 4 vCPUs (AMD EPYC).", "Our DFT code, HSE06 single point with band energies (23 atoms, 18 k-points, bands at 2 k-points): 61 s on 16 vCPUs (AMD EPYC).", "Our DFT code, r²SCAN single point with band energies (23 atoms, 80 k-points, bands at 4 k-points): 15 s on 4 vCPUs (AMD EPYC).", "Our DFT code, r²SCAN DFPT Γ-point phonons, permittivity and Born charges with their ground state (23 atoms, 36 k-points, further k-points of its own for the field's response): 33 s on 16 vCPUs (AMD EPYC).", "pydefect, finite-size charge corrections, 28 runs: 2 to 4 s each on 4 vCPUs (AMD EPYC), summing to 77 s.", "Its runs, timed or not, include those on the perfect crystal, and the semilocal search for the defect's structures."]}}